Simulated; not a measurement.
{"formula": "Ga2GeS4", "space_group": "Cccm", "property": "electronic permittivity and Born charges", "method": {"name": "HSE06 perturbation theory, with the ions held, on the structure from r²SCAN", "program": "dft", "known_error": "In our tests of HSE06 on 19 crystals without moments, the electronic permittivity was typically 2% from the measured one, and at worst 35% too low."}, "notes": ["The indices and the reflectance, at normal incidence, hold well below the gap and above the vibrations, and the polarisability is by Clausius and Mossotti's relation. A single permittivity is a mean over directions, and the single index and the reflectance follow from the mean electronic permittivity. The principal indices are listed lowest first, and the birefringence is their spread.", "Tensors have x along a and y in the plane of a and b, and a Born tensor is that of the atom at its site's listed position, with a row for each direction of the field. An element's sites are numbered in the structure's order.", "The remaining notes are on the crystal's structure and ground state.", "The gap in r²SCAN is typically 20 to 30% too narrow, by our tests."], "caution": "Some of these results are doubtful; see the notes after them.", "structure": {"cell": {"a": 6.009, "b": 9.912, "c": 9.918}, "sites": [["Ge", "4a", 0, 0, 0.25], ["Ga", "8l", 0.002, 0.2682, 0], ["S", "8k", 0.25, 0.25, 0.1741], ["S", "8l", 0.2237, 0.9224, 0]], "relaxed_in": "r²SCAN", "starting_structure": "a guess, made by putting other elements into a known structure and scaling its cell"}, "values": {"electronic_permittivity": 8.03, "refractive_index": 2.83, "principal_refractive_indices": [2.772, 2.855, 2.876], "birefringence": 0.104, "reflectance_below_the_gap": 0.229, "electronic_polarisability_Å3_per_formula_unit": 24.7, "electronic_permittivity_tensor": [[7.68, 0, 0], [0, 8.27, 0], [0, 0, 8.15]], "born_charges_e": [{"site": "Ge", "mean": 4.88, "tensor": [[3.15, 0, 0], [0, 5.63, 0], [0, 0, 5.84]]}, {"site": "Ga", "mean": 2.78, "tensor": [[3.65, -0.67, 0], [0.01, 2.42, 0], [0, 0, 2.28]]}, {"site": "S1", "mean": -2.59, "tensor": [[-2.65, -0.78, 0], [-1.2, -2.65, 0], [0, 0, -2.47]]}, {"site": "S2", "mean": -2.63, "tensor": [[-2.58, 0.46, 0], [0.37, -2.58, 0], [0, 0, -2.74]]}]}, "ground_state": {"method": "r²SCAN", "program": "dft", "energy_above_hull_meV_per_atom": 135, "magnetic_order": "none"}, "notes_on_the_results": {"notes": ["Those differ slightly, which adds to the error of any difference between the runs, and can by itself fail a check.", "The field's first k-mesh was too coarse, so HSE06's response is from a finer one.", "The structure's stability wasn't tested in HSE06. In r²SCAN a vibration at Γ is imaginary, at 130i cm⁻¹.", "The remaining notes are on the crystal's structure and ground state.", "The crystal's relaxation moved far from the starting structure."]}, "run_times": {"this_property": ["HSE06 single point (14 atoms, 18 k-points): 16 s on 16 vCPUs (Intel Xeon).", "HSE06 DFPT permittivity and Born charges with their ground state (14 atoms, 18 k-points): 11 min on 16 vCPUs (Intel Xeon).", "r²SCAN DFPT permittivity and Born charges with their ground state (14 atoms, 18 k-points): 60 s on 16 vCPUs (Intel Xeon).", "r²SCAN DFPT permittivity and Born charges with their ground state (14 atoms, 48 k-points, 192-point k-mesh for the density and further k-points of its own for the field's response): 50 s on 16 vCPUs (AMD EPYC).", "HSE06 DFPT permittivity and Born charges with their ground state (14 atoms, 75 k-points, further k-points of its own for the field's response): 5.1 min on 32 vCPUs (Intel Xeon).", "Together these used 6.3 vCPU-hours."]}}